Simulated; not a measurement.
{"step": "SiFCH3* → CH3* + SiF*", "face": "Mo(110)", "about": "Part of a network of reactions for the thermal atomic layer deposition of Mo on itself. The slab was cut from the crystal at rev-vdW-DF2's lattice (a = 3.149 Å), and is 6.7 Å thick, with its lowest 50% of atoms held. In rev-vdW-DF2's tests of this slab with Cl, CO and an adatom, a finer k-mesh than the energies' moved an energy of adsorption by up to 0.03 eV (1.5%), a wider cell (where the site was the same) by 0.02 eV (0.8%), and more held layers by 0.02 eV (0.9%), where the percentages are of those energies' mean size. ", "method": "Plane-wave PAW DFT in our DFT code. rev-vdW-DF2 made the structures and vibrations, from starts that learned potentials proposed, and r²SCAN+rVV10, optB88-vdW and RPBE are single points on those structures. optB88-vdW is close kin to rev-vdW-DF2, so their agreement shows little, and RPBE has no dispersion, so it binds large fragments too weakly. A star marks what is adsorbed. Each fragment is alone in its cell on a clean face, where a film that grows is crowded and rough. Energies are electronic, with no zero-point energy unless they say so. The slab is Mo64, with its lowest 32 atoms held, in a cell of 1.12 nm² by 22.5 Å, with a dipole correction. Its k-mesh is 2×2 shifted for structures and 3×3 for energies, which are extrapolated from a Gaussian smearing of 0.2 eV. Each energy had a search for lower electronic states. rev-vdW-DF2's also tested for a magnet, and the other methods have spin only where it found one. Wavenumbers are with the slab held still, so by the reduced mass the stretch of a bond to one of its atoms is too low, by up to about half where that atom is much the lighter. Reactants and products are each at their lowest found, and apart, from runs that aren't among those timed here. Atoms count as bonded within 1.22 times the sum of their covalent radii plus 0.1 Å, and hollows of different stacking aren't told apart.", "search": "The learned potential PET-MAD began 18 scans and 40 guesses with the bonds half made, and refined the lowest, which it also tried at 24 other places. Another learned potential climbed from 32 copies of the lowest tops. DFT tried 4 of the lowest paths, and a lower one may exist. Moves between sites and conformers are taken to be faster than the step. One calculator jumped between all these structures, which is the likely cause of any warning on its trajectory's energy.", "known_errors": ["Against 15 barriers of small molecules on Ru, Rh, Ir and NiAl, derived from measurements (three are those of functionals that match molecular beams, one of them RPBE), the mean absolute error was 0.41 eV (46% of the mean size) in rev-vdW-DF2, 0.50 (55%) in r²SCAN+rVV10, 0.35 (39%) in optB88-vdW and 0.16 (18%) in RPBE. On average rev-vdW-DF2 put the 7 from the gas 0.56 eV (77%) too low, the 5 splittings on the surface 0.29 eV (31%) too low and the 3 recombinations 0.28 eV (22%) too high. In rev-vdW-DF2, 29 differences between them of over 0.2 eV (0.87 on average) were 58% off, and 86% had the right sign. So rev-vdW-DF2 missed our pass mark (0.2 eV and 25%, with differences under 50% off and 85% right in sign). RPBE met it. Trends between faces are barely tested. No measured case had a halogen, a precursor or a large ligand, or was on Mo or a silicide.", "A random 162 steps were searched again on PET-MAD alone, about three times as hard and from another seed. In rev-vdW-DF2 its top was over 0.1 eV lower (about 14% of a typical barrier) in 24, and that much higher in 11. Only 10 of the lower ones were converged saddles that lead to the products, and those were at most 0.5 eV lower.", "As a test of the program alone, VASP made r²SCAN+rVV10 single points on the same structures for 1099 steps of smaller fragments without spin. Its barriers differed from our DFT code's by a mean 0.004 eV (0.6% of their mean size), and by at most 0.03."], "outcome": "The top is a saddle that was converged on DFT's forces, with a negative curvature along its mode. DFT relaxations from its two sides gave the structures before and after it. Those could stop at 0.05 eV/Å, so either may be a shelf and no true minimum.", "top_above_the_reactants_eV": {"rev-vdW-DF2": 0.29, "r²SCAN+rVV10": 0.28, "optB88-vdW": 0.32, "RPBE": 0.37, "range": "0.09 eV, 29% of their mean size (0.04 eV without RPBE)"}, "reaction_energy_eV": {"rev-vdW-DF2": -0.79, "r²SCAN+rVV10": -0.87, "optB88-vdW": -0.72, "RPBE": -0.66, "range": "0.21 eV, 28% of their mean size (0.15 eV without RPBE)", "signs": "agree"}, "rates": {"about": "By transition-state theory, at kT/h over the highest in free energy of the top and the two sides, with no tunnelling, diffusion or count of equivalent paths. Where two fragments meet, a constant is per site, and is to be multiplied by both coverages. The adsorbate's atoms vibrate harmonically on a rigid slab, with imaginary modes and those under 50 cm⁻¹ raised to that, which understates the entropy of what is loosely bound.", "°C": [200, 300, 400], "forward": {"rev-vdW-DF2_zero_point_change_to_the_top_eV": -0.04, "rev-vdW-DF2_prefactor_over_the_top_at_300_°C_per_s": "4.8e+12", "log10_rate_constant_per_s": {"rev-vdW-DF2": [9.9, 10.4, 10.8], "r²SCAN+rVV10": [10.0, 10.5, 10.9], "optB88-vdW": [9.6, 10.2, 10.6], "RPBE": [9.1, 9.8, 10.3], "range": [0.9, 0.7, 0.6], "range_without_RPBE": [0.4, 0.3, 0.3]}}, "backward": {"rev-vdW-DF2_zero_point_change_to_the_top_eV": 0.02, "rev-vdW-DF2_prefactor_over_the_top_at_300_°C_per_s": "1.7e+13", "log10_rate_constant_per_s": {"rev-vdW-DF2": [1.5, 3.6, 5.0], "r²SCAN+rVV10": [0.8, 3.0, 4.6], "optB88-vdW": [1.9, 3.9, 5.3], "RPBE": [2.1, 4.1, 5.5], "range": [1.3, 1.1, 0.9], "range_without_RPBE": [1.1, 0.9, 0.7]}}}, "in_rev-vdW-DF2": {"apart": {"SiFCH3*": "C to 1 Mo; Si to 3 Mo", "CH3*": "C to 3 Mo", "SiF*": "Si to 4 Mo"}, "along_the_path": {"before": {"eV_against_the_top_on_the_structures_mesh": -0.28, "parting_C1–Si5_Å": 1.92, "bonded": "C to 1 Mo; Si to 3 Mo"}, "top": {"eV_against_the_top_on_the_structures_mesh": 0.0, "parting_C1–Si5_Å": 2.18, "bonded": "C to 1 Mo; Si to 4 Mo"}, "after": {"eV_against_the_top_on_the_structures_mesh": -1.03, "parting_C1–Si5_Å": 3.53, "bonded": "C to 3 Mo; H to 1 Mo; Si to 4 Mo"}}, "at_the_top": {"bonds_to_the_slab_Å": {"C1–Mo(s)": [2.47], "Si5–Mo(s)": [2.45, 2.46, 2.74, 3.0]}, "own_bonds_Å": {"C1–H2": 1.1, "C1–H3": 1.1, "C1–H4": 1.12, "C1–Si5": 2.18, "Si5–F6": 1.62}, "bader_charge_e": -0.48, "bader_charges_e": {"C1": -0.52, "H2": 0.04, "H3": 0.05, "H4": -0.04, "Si5": 0.85, "F6": -0.86}, "work_function_eV": {"clean": 4.84, "with_it": 4.88}, "d_band_centre_of_the_bonded_atoms_when_clean_eV": -0.21, "largest_move_of_a_slab_atom_Å": 0.08, "wavenumbers_cm-1": "230i 59 100 131 149 215 237 301 375 608 680 826 1211 1303 1384 2677 2939 3010", "structure_Å": "C1 0.00 0.00 2.36; H2 -0.26 0.88 2.96; H3 0.37 -0.79 3.03; H4 -1.00 -0.39 2.03; Si5 1.86 1.03 1.86; F6 2.19 1.08 3.44; Mo(s) 0.81 -0.25 0.04; Mo(s) 2.67 2.43 0.01; Mo(s) 3.55 -0.20 0.08; Mo(s) -0.06 2.43 0.03"}}, "run_times": ["a search for a fragment's poses with the learned potential PET-MAD (70 atoms): 291 s on 16 vCPUs (AMD EPYC).", "a search for a step's saddles with the learned potential PET-MAD (70 atoms): 1,677 s on 16 vCPUs (Intel Xeon).", "rev-vdW-DF2 search for a saddle and its ends in our DFT code, with the learned potential PET-MAD choosing the steps, 2 runs (70 atoms): 875 to 2,477 s each on 16 vCPUs (AMD EPYC, Intel Xeon).", "rev-vdW-DF2 relaxation of a slab in our DFT code (64 atoms): 29 s on 16 vCPUs (AMD EPYC).", "rev-vdW-DF2 single point on a slab in our DFT code, with a search for lower electronic states, 3 runs (64 to 70 atoms): 19 to 318 s each on 16 vCPUs (AMD EPYC).", "r²SCAN+rVV10 single point on a slab in our DFT code, with a search for lower electronic states, 2 runs (64 to 70 atoms): 123 to 419 s each on 16 vCPUs (AMD EPYC, Intel Xeon).", "optB88-vdW single point on a slab in our DFT code, with a search for lower electronic states, 2 runs (64 to 70 atoms): 37 to 152 s each on 16 vCPUs (AMD EPYC, Intel Xeon).", "RPBE single point on a slab in our DFT code, with a search for lower electronic states, 2 runs (64 to 70 atoms): 32 to 124 s each on 16 vCPUs (AMD EPYC, Intel Xeon).", "searches for saddles and their ends with a learned potential, and not DFT (70 atoms): 22 s on one shared H100.", "rev-vdW-DF2 force constants of an adsorbate by finite differences in our DFT code (70 atoms): 713 s on 16 vCPUs (Intel Xeon)."]}